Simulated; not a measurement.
{"what": "The passage of one Hf atom through graphene with a six-atom hole (one ring) whose 6 rim atoms each carry one F.", "series": ["Metals through graphene with a six-atom hole (one ring) whose 6 rim atoms each carry one F (the metal changes)", "Hf through openings in graphene (the opening changes)"], "method": "Plane-wave PAW DFT in our DFT code, with a smooth cutoff about 570 eV, Gaussian smearing of 0.05 eV, a dipole correction and a search for lower electronic states at each minimum and top. Structures, and every value that names no other method, are from r²SCAN+rVV10 on a shifted 2×2 k-mesh, at its own lattice constant. The values of HSE06+rVV10, rev-vdW-DF2, RPBE are single points at those structures, and not their own minima or saddles. HSE06's rVV10 has our DFT code's own fitted damping. RPBE has no dispersion. Each value under energies includes the change that r²SCAN+rVV10 gave on a shifted 4×4 k-mesh. The periodic cell is neutral, with one guest, and the sheet free-standing, with no substrate, metal film or field. Energies are static, with no zero-point or thermal terms, and with collinear spin and no spin–orbit coupling.", "search": "The learned potential PET-MAD-S 1.6 proposed the structures: it dropped the atom on up to ten spots of each face (or of one, where they're alike) and put it at 16 random places in the sheet, all within 2.3 Å of the defect's middle, and relaxed 1 way through, of which 1 had its minima relaxed in DFT. The minima and tops given here were then relaxed in r²SCAN+rVV10, with every atom free and the cell fixed, the tops by a climbing elastic band. The atom was also dropped into the widest channel in r²SCAN+rVV10 itself. The path is the lowest over all those hops, which may be joined through copies by symmetry. Hops that looked far lower than the highest weren't climbed. No path was tried on which the atom stays behind in place of one of the sheet's, so a lower route may exist. The landings and the path were chosen on the coarser k-mesh. In choosing the deepest minimum, one more within 0.15 eV of the lowest was also compared on the finer one.", "lab_check": "The barriers are unchecked, as we found no measured one for a metal's passage through a known opening. Against related measurements, mostly on supported sheets or bulk crystals, r²SCAN+rVV10 missed two of our marks. Taking a top under the free atom's energy plus 0.3 eV as passable, it gave 4 of 5 reported outcomes (3 of them inferred with DFT's help), but not the only one that was blocked, Au at bilayer silica. For K on graphene it gave a binding 46% (0.46 eV) stronger, and a height just over 7% lower, than those on graphite, against marks of 25% and 7%. It met our marks on 6 bond lengths in graphene's holes (1.2% off on average; 4 are EXAFS fits of N-doped carbon powders) and on adatoms' sites and magnetism (5 of 6 right, but not Co's site).", "known_errors": "The search can miss a lower path or minimum. A second one, with other random starts and twice the effort, moved 5 of 58 random cases' barriers by over 0.1 eV: one down by 0.4 eV (53%), and four up by 8 to 14%. Another learned potential led DFT to a barrier over 0.1 eV lower in 2 of 27 (by 4 to 5%), and to such a deeper minimum in 1 of 28 (by 7% of its binding). Cells about twice as large moved 10 barriers by 0.05 eV on average (1.5% of their mean, but 45% of the smallest), and their binding energies by up to 7%, though the cases that depend most on the k-mesh weren't among them. In 4 cases VASP, on the same structures, differed by up to 0.02 eV in the barrier (at most 8%) and up to 0.13 eV in the binding energy (29% of that one).", "definitions": "A minimum counts if the guest has pulled none of the sheet's atoms from its place and lies within 3.1 Å of the defect's axis, or else only where no other was found. A landing is the lowest such one that an atom dropped from that side relaxed into, which can lie within the sheet, or at which the proposed paths stopped at over 0.5 Å from the middle on that side, if the way from there has the same top. A barrier is the path's top over that landing, so it leaves out the energy to get away again afterwards. The binding energy is the free atom's and the empty sheet's, less that of the deepest minimum that counts, which needn't lie on the path. A height is over the sheet's middle plane, as that lies about the atom. The solid metal is hcp Hf.", "empty_sheet": {"cell": "C66F6", "unstrained_lattice_constant_A": 2.455, "faces_are_alike": true, "widest_straight_channel_radius_to_the_nuclei_A": 1.74, "buckling_A": 0.48, "cell_moment_muB": {"r²SCAN+rVV10": 0.0, "HSE06+rVV10": 0.0, "rev-vdW-DF2": 0.0, "RPBE": 0.0}, "work_function_of_the_upper_face_eV": 4.32, "about": "This is the lowest form that was found from starts near the plain cut. One whose atoms have hopped to other sites could be lower.", "largest_move_as_the_opening_relaxed_A": 0.26}, "free_atom_moment_muB": {"r²SCAN+rVV10": 2.0, "HSE06+rVV10": 2.0, "rev-vdW-DF2": 2.0, "RPBE": 2.0}, "outcome": "A trap lies on the path, out of which the atom has to climb about 9.2 eV in r²SCAN+rVV10, more than the barrier from above.", "energies": {"barrier_from_above_eV": {"r²SCAN+rVV10": 0.36, "HSE06+rVV10": 0.52, "rev-vdW-DF2": 0.21, "RPBE": 0.24}, "binding_energy_eV": {"r²SCAN+rVV10": 2.17, "HSE06+rVV10": 1.98, "rev-vdW-DF2": 1.97, "RPBE": 1.22}, "top_over_the_free_atom_eV": {"r²SCAN+rVV10": -1.81, "HSE06+rVV10": -1.45, "rev-vdW-DF2": -1.76, "RPBE": -0.99}, "deepest_minimum_over_the_solid_metal_eV": {"r²SCAN+rVV10": 4.52}, "top_over_the_solid_metal_eV": {"r²SCAN+rVV10": 4.88}, "deepest_minimum_over_an_adatom_on_the_perfect_sheet_eV": {"r²SCAN+rVV10": -0.53, "HSE06+rVV10": -0.35, "rev-vdW-DF2": -0.35, "RPBE": -0.33}, "top_over_an_adatom_on_the_perfect_sheet_eV": {"r²SCAN+rVV10": -0.17, "HSE06+rVV10": 0.17, "rev-vdW-DF2": -0.14, "RPBE": -0.1}}, "agreement": {"barrier_from_above": "The 4 functionals span 0.31 eV (86% of r²SCAN+rVV10's value), and agree on the sign.", "binding_energy": "The 4 functionals span 0.95 eV (44% of r²SCAN+rVV10's value), and agree on the sign.", "top_over_the_free_atom": "The 4 functionals span 0.82 eV (45% of r²SCAN+rVV10's value), and agree on the sign."}, "landing_from_above": {"height_A": 2.01, "nearest_neighbours_A": {"C": [2.09, 2.54, 2.55], "F": [2.3, 2.31]}, "guest_hirshfeld_moment_muB": 1.72, "guest_bader_charge_e": 1.12, "largest_move_of_a_sheet_atom_A": 0.46, "cell_moment_muB": {"r²SCAN+rVV10": 2.0, "HSE06+rVV10": 2.0, "rev-vdW-DF2": 2.0, "RPBE": 2.0}, "work_function_of_the_upper_face_eV": 3.85}, "top_of_the_path": {"height_A": 1.94, "nearest_neighbours_A": {"F": [2.06, 2.33], "C": [2.07, 2.44, 2.53]}, "guest_hirshfeld_moment_muB": 1.38, "guest_bader_charge_e": 1.33, "largest_move_of_a_sheet_atom_A": 0.55, "cell_moment_muB": {"r²SCAN+rVV10": 2.0, "HSE06+rVV10": 2.0, "rev-vdW-DF2": 1.98, "RPBE": 1.99}, "work_function_of_the_upper_face_eV": 4.09, "energy_of_bending_the_sheet_alone_eV": 2.25}, "lower_minimum_with_an_atom_of_the_sheet_out_of_its_place": {"under_the_deepest_that_counts_eV": 8.82, "height_A": -0.0, "from_the_axis_A": 0.81, "nearest_neighbours_A": {"F": [1.95, 1.95, 2.23, 2.23], "C": [2.21, 2.21]}, "sheet_bonds_opened": ["C–F from 1.33 to 2.86 Å", "C–F from 1.33 to 2.86 Å"]}, "path": {"about": "From above to below, in r²SCAN+rVV10, without the finer mesh. Energies count from the landing from above, and the images' include the smearing's entropy.", "steps": [{"minimum_eV": 0.0, "height_A": 2.01, "nearest_neighbours_A": {"C": [2.09, 2.54, 2.55], "F": [2.3, 2.31]}}, {"hop": "climbed", "top_eV": 0.06, "images_height_A": [2.01, 2.01, 1.98, 1.91, 1.91], "images_eV": [0.01, 0.02, 0.03, 0.06, 0.06], "images_cell_moment_muB": [2.0, 2.0, 2.0, 2.0, 2.0]}, {"minimum_eV": 0.06, "height_A": 1.91, "nearest_neighbours_A": {"C": [2.07, 2.33, 2.34], "F": [2.27, 2.27]}}, {"hop": "a copy of another by symmetry", "top_eV": 0.37, "images_height_A": [1.91, 1.94, 1.76, 1.13, 0.38, 0.05, 0.0], "images_eV": [0.07, 0.37, -1.83, -4.23, -5.54, -8.57, -8.82], "images_cell_moment_muB": [2.0, 2.0, 0.0, 0.0, 0.0, 0.0, 0.0]}, {"minimum_eV": -8.82, "height_A": -0.0, "nearest_neighbours_A": {"F": [1.95, 1.95, 2.23, 2.23], "C": [2.21, 2.21]}}, {"hop": "climbed", "top_eV": 0.37, "images_height_A": [-0.0, -0.05, -0.38, -1.13, -1.76, -1.94, -1.91], "images_eV": [-8.82, -8.57, -5.54, -4.23, -1.83, 0.37, 0.07], "images_cell_moment_muB": [0.0, 0.0, 0.0, 0.0, 0.0, 2.0, 2.0]}, {"minimum_eV": 0.06, "height_A": -1.91, "nearest_neighbours_A": {"C": [2.07, 2.33, 2.34], "F": [2.27, 2.27]}}, {"hop": "a copy of another by symmetry", "top_eV": 0.06, "images_height_A": [-1.91, -1.91, -1.98, -2.01, -2.01], "images_eV": [0.06, 0.06, 0.03, 0.02, 0.01], "images_cell_moment_muB": [2.0, 2.0, 2.0, 2.0, 2.0]}, {"minimum_eV": 0.0, "height_A": -2.01, "nearest_neighbours_A": {"C": [2.09, 2.54, 2.55], "F": [2.3, 2.31]}}], "crosses_this_far_from_the_axis_A": 0.8}, "structures": {"about": "Cartesian positions in Å, from r²SCAN+rVV10, of the guest and of 24 of the sheet's atoms about its way.", "cell": [[14.728, 0.0, 0.0], [-7.364, 12.755, 0.0], [0.0, 0.0, 14.0]], "empty": ["C -1.23 3.56 0.01", "C 0.00 2.94 0.24", "C -1.23 4.97 -0.11", "C 2.54 -1.47 0.24", "C 2.54 1.47 -0.24", "C 1.23 3.56 0.01", "C 2.47 2.84 -0.01", "C -4.92 -1.42 -0.11", "C -4.92 1.42 0.11", "C -3.69 0.72 -0.01", "C -2.47 -2.84 0.01", "C -1.23 -3.56 -0.01", "C -3.69 -0.72 0.01", "C -2.54 -1.47 0.24", "C -2.54 1.47 -0.24", "C -3.69 3.55 0.11", "C -2.47 2.84 -0.01", "C 0.00 -2.94 -0.24", "F -1.50 -0.87 0.82", "F -1.50 0.87 -0.82", "F 0.00 1.74 0.82", "F 1.50 0.87 -0.82", "F 1.50 -0.87 0.82", "F 0.00 -1.74 -0.82"], "landing_from_above": ["Hf -1.90 1.09 1.93", "C -1.23 3.57 0.15", "C 0.01 2.96 0.24", "C -1.23 4.98 -0.01", "C 2.54 -1.47 0.18", "C 2.55 1.47 -0.30", "C 1.23 3.55 0.00", "C 2.47 2.84 -0.06", "C -4.92 -1.43 -0.01", "C -4.92 1.42 0.15", "C -3.70 0.71 0.17", "C -2.46 -2.84 -0.01", "C -1.22 -3.56 -0.06", "C -3.70 -0.72 0.14", "C -2.55 -1.49 0.23", "C -2.43 1.41 -0.06", "C -3.69 3.55 0.16", "C -2.47 2.84 0.17", "C 0.00 -2.94 -0.31", "F -1.43 -0.85 0.77", "F -1.72 1.00 -1.20", "F 0.02 1.67 0.79", "F 1.51 0.88 -0.88", "F 1.49 -0.86 0.75", "F 0.00 -1.75 -0.89"], "top_of_the_path": ["Hf -1.97 1.01 1.83", "C -1.23 3.56 0.15", "C 0.01 2.95 0.24", "C -1.23 4.98 0.02", "C 2.55 -1.47 0.20", "C 2.55 1.46 -0.30", "C 1.23 3.54 0.01", "C 2.47 2.83 -0.05", "C -4.92 -1.43 -0.07", "C -4.92 1.42 0.11", "C -3.69 0.72 0.12", "C -2.46 -2.85 -0.04", "C -1.22 -3.57 -0.08", "C -3.70 -0.71 0.05", "C -2.57 -1.50 0.08", "C -2.43 1.42 -0.15", "C -3.69 3.55 0.16", "C -2.47 2.84 0.15", "C 0.00 -2.94 -0.29", "F -1.37 -0.76 0.97", "F -1.73 1.03 -1.29", "F 0.00 1.65 0.76", "F 1.51 0.87 -0.89", "F 1.51 -0.85 0.78", "F -0.01 -1.72 -0.83"]}, "run_times": ["relaxation with r²SCAN+rVV10 in our DFT code (2 atoms): 4 s on 8 vCPUs (AMD EPYC).", "starting structures, relaxed by the learned potential PET-MAD-S 1.6 (72 atoms): 56 s on 4 vCPUs (AMD EPYC).", "r²SCAN+rVV10 relaxations in our DFT code, with searches for lower electronic states, 16 runs (72 to 73 atoms): 156 to 2,154 s each on 16 vCPUs (AMD EPYC, Intel Xeon).", "a search for resting places and paths, by the learned potential PET-MAD-S 1.6 (73 atoms): 601 s on 8 vCPUs (AMD EPYC).", "r²SCAN+rVV10 climbing elastic band in our DFT code, with a search for lower electronic states at its top, 3 runs (73 atoms): 1,907 to 2,719 s each on 16 vCPUs (AMD EPYC, Intel Xeon).", "single points in our DFT code, with searches for lower electronic states, by r²SCAN+rVV10, rev-vdW-DF2, RPBE, 5 runs (1 to 73 atoms): 104 to 2,892 s each on 16 vCPUs (AMD EPYC, AMD EPYC 9755, Intel Xeon).", "HSE06+rVV10 single point in our DFT code, started from r²SCAN+rVV10's, with searches for lower electronic states, 3 runs (72 to 73 atoms): 44 to 49 s each on one H100.", "single points in our DFT code, with searches for lower electronic states, by r²SCAN+rVV10 (72 atoms): 149 s on 16 vCPUs (AMD EPYC).", "HSE06+rVV10 single point in our DFT code, started from r²SCAN+rVV10's, with searches for lower electronic states (1 atoms): 15 s on one H200.", "r²SCAN+rVV10 relaxation of the solid metal in our DFT code (2 atoms): 32 s on 8 vCPUs (AMD EPYC)."]}